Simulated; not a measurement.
{"formula": "LiMg2HgF8", "space_group": "Cmmm", "property": "effective masses", "method": {"name": "r²SCAN without spin–orbit coupling or phonons, as the bare bands' conductivity masses, averaged over each edge's carriers at 300 K", "program": "The DFT code and BoltzTraP2 26.3.1"}, "notes": ["A carrier's mass is the harmonic mean over directions.", "The distance to the next band is the least at one k-point, among the states within 0.1 eV of the edge.", "Spin–orbit coupling on its heavy atoms can change the masses markedly.", "The moments are held in their order, which a real crystal may have lost at 300 K. Another order, even of nearly the same energy, can halve or double a heavy mass.", "Values are capped at 50 mₑ. A heavier mass is only rough, and the interpolation's noise can make it far too light.", "The remaining notes are on the crystal's structure and ground state.", "r²SCAN can choose the wrong magnetic order, or give one to a crystal that really has none."], "caution": "Some of these results are doubtful; see the notes after them.", "structure": {"cell": {"a": 6.766, "b": 7.073, "c": 6.101}, "sites": [["Li", "2a", 0, 0, 0], ["Mg", "4l", 0, 0.5, 0.2407], ["Hg", "2d", 0, 0, 0.5], ["F", "4i", 0, 0.315, 0], ["F", "4j", 0, 0.3283, 0.5], ["F", "8o", 0.2004, 0, 0.2382]], "relaxed_in": "r²SCAN", "starting_structure": "a calculated one from the Alexandria database"}, "values": {"electron_mass_mₑ": 11, "electron_masses_by_direction_mₑ": {"along a": 6.6, "along c": 9.1, "along b": "over 50"}, "electron_density_of_states_mass_mₑ": 15, "effective_density_of_conduction_states_at_300_K_per_cm3": 1.4e+21, "distance_to_the_next_conduction_band_of_its_spin_eV": 4.24, "hole_mass_mₑ": 1.7, "hole_masses_by_direction_mₑ": {"along b": 0.59, "along a": 19, "along c": 34}, "hole_density_of_states_mass_mₑ": 8.8, "effective_density_of_valence_states_at_300_K_per_cm3": 6.6e+20, "distance_to_the_next_valence_band_of_its_spin_eV": 0.19}, "ground_state": {"method": "r²SCAN", "program": "dft", "energy_above_hull_meV_per_atom": 58, "magnetic_order": "antiferromagnetic"}, "notes_on_the_results": {"notes": ["Electrons: 6.60 mₑ along a, 9.06 along c and 170 along b, with a harmonic mean of 11.2. Their density-of-states mass, with all bands and valleys, is 14.8 mₑ. At the edge's own wavevector, the next band of its spin lies 5.26 eV higher. Among the states within 0.1 eV of the edge, that vertical distance falls to about 4.24 eV.", "The gap of these bands, 0.49 eV, is well under HSE06's, 1.70, so their edges may be other states than the real ones, or have other shapes.", "The magnetic cell is twice as large as the crystal's primitive cell. That folds the bands, so the next band can be the same one, brought from another wavevector.", "The remaining notes are on the crystal's structure and ground state.", "In r²SCAN, a gap as narrow as this crystal's is often half the real one, or less."], "on_the_method": {"known_error": "We have no test on magnets or on bands as narrow as its electrons', whose masses depend strongly on the functional, and whose real carriers often hop as small polarons."}}, "run_times": {"this_property": ["r²SCAN single point with band energies, 6 runs (24 atoms, 128 k-points, spin-polarised): from 19 s (bands at 67 k-points) to 83 s (bands at 320 k-points) on 16 vCPUs, summing to 4.9 min.", "BoltzTraP2, band interpolation and Boltzmann transport (24 atoms, 8 bands, 589 irreducible k-points): 8 s on 4 vCPUs (AMD EPYC).", "Together these used 78 vCPU-minutes."]}}